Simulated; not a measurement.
{"formula": "Y2RuGaC", "space_group": "P4/mmm", "property": "optical response and colour of a metal", "method": {"name": "r²SCAN", "program": "dft", "known_error": "In our tests on 21 metals, its reflectance near 633 nm missed the measured one by 4 percentage points in the median, but by 19 to 28 in copper, TiN and AuAl₂, and in an earlier test by 38 in VN."}, "notes": ["The spectrum is that of independent particles, without local fields or spin–orbit coupling. The free electrons' damping isn't calculated, but taken as 0.1 eV. The transitions between bands are smeared by 0.1 eV, and their lifetimes, which would smooth peaks and dips, are left out.", "A reflectance is a flat surface's at normal incidence, and the colour is that of its mirror reflection in daylight. They and ε are means over polarisations. The film is free-standing and has that mean ε, and the sunlight is AM1.5G. The sphere is far smaller than the wavelength, and a value for a range is a mean over photon energy.", "The lowest plasmon is taken as the first energy at which ε₁ rises through zero with an ε₂ under 2, or under 5 if that zero is sharp. The strongest peak of energy loss can lie far higher. Over 8 eV ε₁ often grazes zero, so the plasmon can be many eV wide, and another zero could have counted. Its energy hasn't been tested against measurement."], "values": {"unscreened_plasma_energy_of_free_electrons_eV": 4.44, "least_unscreened_plasma_energy_over_polarisations_eV": 4.03, "polarisation_of_plasmon_and_onset": "along c", "lowest_plasmon_eV": 15.62, "interband_onset_eV": null, "reflectance_percent": {"450 nm": 59, "550 nm": 52, "633 nm": 54, "650 nm": 54}, "permittivity_at_633_nm": {"ε1": 0.47, "ε2": 22}, "interband_ε2": {"0.5 eV": 36, "0.75 eV": 23, "1 eV": 19, "1.25 eV": 17, "1.5 eV": 20, "2 eV": 22, "3 eV": 12, "5 eV": 6.2}, "colour_CIELAB": {"L*": 78, "a*": 4, "b*": -5, "C*": 7}, "sunlight_absorbed_by_an_opaque_piece_percent": 45, "daylight_through_a_10_nm_film_percent": 23, "width_of_hyperbolic_range_eV": 0.0, "absorption_of_a_small_sphere_in_water_um2_per_um3": {"400 to 700 nm": 14, "700 to 1350 nm": 6.4}, "mean_interband_ε2_from_800_to_2500_nm": 21}, "structure": {"cell": {"a": 4.938, "c": 3.886}, "sites": [["Y", "2e", 0, 0.5, 0.5], ["Ru", "1a", 0, 0, 0], ["Ga", "1c", 0.5, 0.5, 0], ["C", "1b", 0, 0, 0.5]], "relaxed_in": "r²SCAN", "starting_structure": "a calculated one from the Alexandria database"}, "ground_state": {"method": "r²SCAN", "program": "dft", "energy_above_hull_meV_per_atom": 59, "magnetic_order": "none"}, "notes_on_the_results": {"notes": ["The free electrons' plasma energy is 4.44 eV (4.0 across c and 5.2 along c). The plasmon is given for light polarised along c, where the crystal conducts best. That polarisation's ε₁ first rises through zero at 1.06 eV, but with an ε₂ of 27 that is too damped to count as a plasmon. The lowest zero that is sharp, or has little loss, is the plasmon at 15.62 eV.", "Up to 8 eV, the mean ε₂ of the transitions between bands has local peaks of 23 at 1.8 eV and 7.8 at 6.3 eV. For light polarised along c, the ε₂ of the transitions between bands is already over 1 at 0.3 eV, the lowest energy that is looked at, so no onset is given. A clear window, in which it stays under 1 just above the plasmon, is looked for only where the plasmon lies under 5 eV.", "At 633 nm, by axis, ε is 4.4 + 19i across c and −7.4 + 30i along c. Depending on the polarisation, it reflects 49% across c and 65% along c, a contrast of 15 points by the unrounded values.", "Between 0.5 and 5 eV, a small sphere of it in water absorbs with its most prominent peak at 1.19 eV, where its cross-section for each volume is 7.6 μm² per μm³ and ε is −0.15 + 13i for the polarisation that absorbs most. By 5 eV that cross-section has risen further, to 73. The sphere's plasmon needs ε₁ near −3.5 and a small ε₂.", "From 1.64 eV to 2.71 eV, ε₁ is negative for one polarisation and positive for another, and that is the widest of several such stretches. But to count as hyperbolic it has to be larger in size than ε₂ in both, and no such range is 0.05 eV wide. Within that stretch it comes nearest at 2.48 eV, where ε is 4.8 + 16i across c and −9.6 + 23i along c."]}, "run_times": {"this_property": ["r²SCAN single point with independent-particle optics (5 atoms, 686 k-points, 74 bands, k·p interpolation between the k-points): 46 s on 4 vCPUs (AMD EPYC)."]}}